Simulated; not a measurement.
{"material": "La₅Si₃ on GaAs(001)", "family": "metallic compounds on III–V and II–VI semiconductors", "design": {"semiconductor": "GaAs", "face": "(001)", "contact": "La5Si3"}, "name": "La₅Si₃ on GaAs(001)", "semiconductor": "GaAs", "semiconductor_face": "(001)", "contact": "La5Si3", "contact_structure": "relaxed from COD 1531377", "contact_space_group": "I4/mcm", "spin": "none, so any magnetic order is left out", "terminating_element": null, "segregated_element": null, "method": "Periodic cells of alternating semiconductor and contact, each with two interfaces and its own orientation of the contact, which takes the strain. The learned potential PET-MAD chose each cell's endings and arrangement. Our DFT code then relaxed all but the semiconductor's middle in r²SCAN (PAW, 480 eV). A barrier joins r²SCAN's Fermi level to the bulk's HSE06 band edges through the electrostatic potential in that middle, with spin–orbit coupling in the valence edge. It and the interface energy are means of the cell's two interfaces. The interface energy is against the bulk semiconductor and the strained contact, whose strain energy is the learned potential's, at the chemical potentials given, which are in the middle of any range that is left free, and against the pure element for any added atoms. That with no reservoir has each cell at the potentials that favour it least, of those that the two crystals allow. A relaxation has settled once its forces are under 0.12 eV/Å and the next step promises under 0.03 eV, or once they are under 0.35 eV/Å and two steps have gained under 0.03 eV.", "check_against_measurements": {"summary": "This method failed its comparison with measurements on such contacts. Against 47 published barriers of cleanly laid contacts on III–V crystals, nearly all pure metals and two on an antimony-covered face, it was 0.30 eV off (root mean square), and 0.19 eV too low on average. The difference between two contacts on one crystal was 0.22 eV off, which is worse than the 0.17 eV of predicting none, though the difference between two semiconductors under one metal did beat that. These compounds, the ordered alloys and interface energies are unchecked. So these values are this method's, and aren't known to be a real contact's.", "properties": {}}, "notes": ["arsenic's chemical potential is against its layers as r²SCAN relaxed them, which lie much further apart than in grey arsenic", "every interface is clean and at 0 K; the search lets the outer 3 to 4 Å of each crystal mix, which for a reactive metal can take up most or all of the contact, as that may be only 11 Å thick", "the search is short and can miss the lowest arrangement, and the barriers have no image lowering or band bending", "the k-mesh is shifted to leave out the zone's centre, so states at a band's very edge aren't sampled; a negative barrier means that the Fermi level lies in the band, and its size is rough", "VASP supplied the band edges' small steps from the k-mesh to the true extrema, and the spin–orbit shift"], "caution": "Some of these results are doubtful; see the notes after them.", "electron_barrier_eV": 0.25, "hole_barrier_eV": 0.98, "hse06_band_gap_eV": 1.23, "interface_energy_J_per_m2": -1.64, "interface_energy_with_no_reservoir_J_per_m2": -0.99, "values_are": "means over the cells", "cells_without_a_result": 0, "barrier_standard_error_eV": 0.11, "barrier_standard_error_is": "from the difference between a cell's two interfaces", "chemical_potentials_against_the_elements_eV": {"Ga": -0.45, "As": -0.45, "La": -0.54, "Si": -0.9}, "cells": [{"contact_face": "(001)", "contact_strains_percent": [-0.5, -0.5], "area_angstrom2": 64.3, "formula": "As38Ga32La28Si14", "electron_barrier_eV": 0.25, "hole_barrier_eV": 0.98, "interface_energy_J_per_m2": -1.71, "rough_electron_barriers_at_the_semiconductors_upper_and_lower_faces_from_the_field_in_its_middle_eV": [0.43, 0.07], "k_mesh": [4, 4, 1], "largest_force_eV_per_angstrom": 0.076, "relaxation_settled": true, "thickest_mixed_layer_angstrom": 1.9, "contact_atoms": 42, "contact_atoms_over_3.6_angstrom_from_the_semiconductors": 22, "structure_from_the_learned_potential": {"lattice_angstrom": [[8.019, 0.0, 0.0], [0.0, 8.019, 0.0], [0.916, 0.393, 43.254]], "species": ["La", "La", "La", "La", "Si", "Si", "As", "As", "La", "La", "La", "La", "As", "As", "As", "As", "Ga", "Ga", "Ga", "Ga", "As", "As", "As", "As", "Ga", "Ga", "Ga", "Ga", "As", "As", "As", "As", "Ga", "Ga", "Ga", "Ga", "As", "As", "As", "As", "Ga", "Ga", "Ga", "Ga", "As", "As", "As", "As", "Ga", "Ga", "Ga", "Ga", "As", "As", "As", "As", "Ga", "Ga", "Ga", "Ga", "As", "As", "As", "As", "Ga", "Ga", "Ga", "Ga", "As", "As", "As", "As", "Ga", "Ga", "Ga", "Ga", "La", "La", "La", "La", "As", "As", "As", "As", "Si", "Si", "La", "La", "La", "La", "La", "La", "Si", "Si", "Si", "Si", "La", "La", "La", "La", "Si", "Si", "La", "La", "La", "La", "La", "La", "Si", "Si", "Si", "Si"], "cartesian_positions_angstrom": [[0.024, 3.877, -16.624], [1.004, 7.659, -16.528], [5.206, 6.736, -16.485], [3.816, 2.579, -16.334], [2.794, 5.267, -15.637], [6.526, 1.544, -15.445], [0.94, 1.852, -14.658], [7.386, 5.916, -14.585], [6.036, 3.97, -12.877], [1.866, 4.129, -12.9], [6.177, 8.009, -12.719], [1.983, 7.974, -12.578], [3.969, 2.023, -11.654], [4.074, 5.977, -11.565], [7.969, 2.05, -11.403], [0.029, 5.98, -11.301], [2.021, 2.053, -9.97], [5.957, 2.034, -9.939], [5.988, 5.98, -9.897], [2.082, 5.966, -9.883], [2.039, 0.016, -8.567], [5.983, 0.008, -8.553], [2.045, 3.985, -8.484], [5.982, 3.994, -8.487], [8.021, 0.004, -7.144], [-0.002, 4.0, -7.094], [4.011, 0.007, -7.093], [4.017, 4.0, -7.034], [4.007, 6.025, -5.676], [4.011, 1.99, -5.663], [8.02, 6.022, -5.707], [8.022, 1.99, -5.696], [6.015, 2.005, -4.253], [6.015, 6.015, -4.253], [2.005, 2.005, -4.253], [2.005, 6.015, -4.253], [6.015, 4.01, -2.835], [6.015, 0.0, -2.835], [2.005, 4.01, -2.835], [2.005, 0.0, -2.835], [0.0, 0.0, -1.418], [0.0, 4.01, -1.418], [4.01, 0.0, -1.418], [4.01, 4.01, -1.418], [0.0, 2.005, 0.0], [0.0, 6.015, 0.0], [4.01, 2.005, 0.0], [4.01, 6.015, 0.0], [2.005, 6.015, 1.418], [2.005, 2.005, 1.418], [6.015, 6.015, 1.418], [6.015, 2.005, 1.418], [2.005, 0.0, 2.835], [2.005, 4.01, 2.835], [6.015, 0.0, 2.835], [6.015, 4.01, 2.835], [4.01, 4.01, 4.253], [4.01, 0.0, 4.253], [8.019, 4.01, 4.253], [8.019, 0.0, 4.253], [4.006, 6.027, 5.679], [4.004, 1.987, 5.711], [8.02, 6.023, 5.666], [8.028, 1.993, 5.701], [6.021, 6.066, 7.064], [6.021, 1.995, 7.096], [1.994, 6.06, 7.073], [2.001, 1.999, 7.129], [6.014, 4.042, 8.477], [1.996, 4.052, 8.525], [6.051, -0.01, 8.639], [1.98, -0.023, 8.668], [4.035, 7.195, 9.823], [8.006, 7.15, 9.931], [4.033, 4.415, 9.924], [7.986, 4.384, 9.955], [6.042, 2.168, 11.515], [1.922, 2.086, 11.499], [2.069, 5.792, 11.984], [5.935, 5.832, 12.089], [3.995, 0.136, 12.15], [7.959, 0.02, 12.476], [0.005, 3.9, 13.444], [3.976, 3.539, 13.441], [7.537, 1.719, 14.488], [3.557, 5.611, 14.691], [4.801, 0.341, 15.163], [0.824, 7.01, 15.376], [1.986, 3.136, 15.626], [5.998, 4.151, 15.642], [3.475, 5.699, 17.841], [7.454, 1.603, 17.717], [2.574, 0.7, 17.526], [0.344, 4.796, 17.668], [6.592, 6.57, 17.562], [4.342, 2.473, 17.637], [0.888, 7.102, 19.688], [4.893, 0.192, 19.665], [6.038, 4.204, 19.704], [2.023, 3.046, 19.702], [3.451, 5.631, 21.116], [7.454, 1.629, 21.088], [4.887, 3.064, 22.521], [6.0, 7.096, 22.494], [2.026, 0.2, 22.505], [0.879, 4.198, 22.493], [7.421, 1.688, 24.433], [3.518, 5.629, 24.466], [6.572, 4.777, 24.578], [4.334, 0.759, 24.645], [2.575, 2.496, 24.562], [0.304, 6.557, 24.479]]}, "structure_relaxed_in_r2scan": {"lattice_angstrom": [[8.019, 0.0, 0.0], [0.0, 8.019, 0.0], [1.074, 0.371, 43.515]], "species": ["La", "La", "La", "La", "Si", "Si", "As", "As", "La", "La", "La", "La", "As", "As", "As", "As", "Ga", "Ga", "Ga", "Ga", "As", "As", "As", "As", "Ga", "Ga", "Ga", "Ga", "As", "As", "As", "As", "Ga", "Ga", "Ga", "Ga", "As", "As", "As", "As", "Ga", "Ga", "Ga", "Ga", "As", "As", "As", "As", "Ga", "Ga", "Ga", "Ga", "As", "As", "As", "As", "Ga", "Ga", "Ga", "Ga", "As", "As", "As", "As", "Ga", "Ga", "Ga", "Ga", "As", "As", "As", "As", "Ga", "Ga", "Ga", "Ga", "La", "La", "La", "La", "As", "As", "As", "As", "Si", "Si", "La", "La", "La", "La", "La", "La", "Si", "Si", "Si", "Si", "La", "La", "La", "La", "Si", "Si", "La", "La", "La", "La", "La", "La", "Si", "Si", "Si", "Si"], "cartesian_positions_angstrom": [[-0.138, 3.81, -16.643], [0.846, 7.787, -16.618], [5.094, 6.809, -16.577], [3.644, 2.792, -16.58], [2.639, 5.521, -15.511], [6.118, 1.551, -15.505], [1.421, 1.906, -14.743], [7.314, 5.91, -14.637], [6.014, 3.913, -12.938], [1.904, 4.096, -12.912], [6.192, 7.977, -12.827], [2.062, 7.916, -12.801], [3.996, 1.988, -11.541], [4.103, 5.971, -11.491], [8.006, 1.998, -11.449], [0.05, 5.98, -11.325], [2.029, 2.005, -9.971], [5.992, 1.997, -9.949], [6.037, 5.991, -9.893], [2.082, 5.983, -9.888], [2.037, 0.005, -8.53], [6.007, 0.002, -8.517], [2.045, 3.975, -8.505], [6.015, 3.981, -8.503], [8.033, -0.004, -7.119], [0.016, 3.996, -7.102], [4.018, 0.005, -7.086], [4.028, 3.994, -7.07], [4.009, 6.014, -5.676], [4.014, 1.997, -5.659], [8.022, 6.011, -5.69], [8.025, 1.994, -5.682], [6.015, 2.005, -4.253], [6.015, 6.015, -4.253], [2.005, 2.005, -4.253], [2.005, 6.015, -4.253], [6.015, 4.01, -2.835], [6.015, 0.0, -2.835], [2.005, 4.01, -2.835], [2.005, 0.0, -2.835], [0.0, 0.0, -1.418], [0.0, 4.01, -1.418], [4.01, 0.0, -1.418], [4.01, 4.01, -1.418], [0.0, 2.005, 0.0], [0.0, 6.015, 0.0], [4.01, 2.005, 0.0], [4.01, 6.015, 0.0], [2.005, 6.015, 1.418], [2.005, 2.005, 1.418], [6.015, 6.015, 1.418], [6.015, 2.005, 1.418], [2.005, 0.0, 2.835], [2.005, 4.01, 2.835], [6.015, 0.0, 2.835], [6.015, 4.01, 2.835], [4.01, 4.01, 4.253], [4.01, 0.0, 4.253], [8.019, 4.01, 4.253], [8.019, 0.0, 4.253], [4.014, 6.018, 5.633], [4.012, 1.979, 5.692], [8.033, 6.016, 5.631], [8.036, 1.988, 5.693], [6.027, 6.014, 7.018], [6.025, 1.958, 7.11], [2.015, 6.005, 7.04], [2.017, 1.96, 7.146], [6.026, 4.016, 8.434], [2.026, 4.022, 8.498], [6.067, -0.082, 8.566], [1.994, -0.095, 8.598], [4.051, 7.162, 9.762], [8.021, 7.018, 9.834], [4.062, 4.396, 9.906], [7.998, 4.31, 9.914], [6.112, 2.195, 11.82], [1.906, 2.125, 11.766], [2.074, 5.739, 12.03], [5.904, 5.815, 12.14], [4.007, 0.116, 12.105], [8.022, -0.096, 12.228], [-0.034, 4.088, 13.599], [3.962, 3.526, 13.582], [7.486, 1.853, 14.69], [3.563, 5.703, 14.734], [4.681, 0.526, 15.195], [0.722, 7.064, 15.37], [1.927, 3.235, 15.78], [5.946, 4.254, 15.834], [3.395, 5.854, 17.83], [7.344, 1.586, 17.738], [2.504, 0.796, 17.678], [0.328, 4.893, 17.813], [6.551, 6.638, 17.726], [4.298, 2.55, 17.794], [0.874, 7.215, 19.779], [4.893, 0.257, 19.801], [5.978, 4.274, 19.806], [1.97, 3.148, 19.798], [3.433, 5.712, 21.253], [7.427, 1.708, 21.237], [4.892, 3.138, 22.647], [5.976, 7.16, 22.668], [1.971, 0.239, 22.665], [0.875, 4.239, 22.654], [7.343, 1.712, 24.811], [3.54, 5.701, 24.75], [6.57, 4.811, 24.699], [4.303, 0.787, 24.712], [2.514, 2.558, 24.661], [0.341, 6.581, 24.646]]}}, {"contact_face": "(101)", "contact_strains_percent": [0.1, -0.5], "area_angstrom2": 64.3, "formula": "As36Ga32La23Si10", "electron_barrier_eV": 0.24, "hole_barrier_eV": 0.98, "interface_energy_J_per_m2": -1.57, "rough_electron_barriers_at_the_semiconductors_upper_and_lower_faces_from_the_field_in_its_middle_eV": [0.12, 0.36], "k_mesh": [4, 4, 1], "largest_force_eV_per_angstrom": 0.24, "relaxation_settled": true, "thickest_mixed_layer_angstrom": 5.2, "contact_atoms": 33, "contact_atoms_over_3.6_angstrom_from_the_semiconductors": 13, "structure_from_the_learned_potential": {"lattice_angstrom": [[-8.019, 0.0, 0.0], [-4.01, -8.019, 0.0], [-2.265, -3.651, 39.141]], "species": ["Si", "La", "La", "As", "Si", "As", "La", "La", "La", "As", "As", "Ga", "Ga", "Ga", "La", "Ga", "La", "As", "As", "As", "As", "Ga", "Ga", "Ga", "Ga", "As", "As", "As", "As", "Ga", "Ga", "Ga", "Ga", "As", "As", "As", "As", "Ga", "Ga", "Ga", "Ga", "As", "As", "As", "As", "Ga", "Ga", "Ga", "Ga", "As", "As", "As", "As", "Ga", "Ga", "Ga", "Ga", "As", "As", "As", "As", "Ga", "Ga", "Ga", "Ga", "As", "As", "As", "As", "Ga", "Ga", "Ga", "Ga", "La", "La", "As", "As", "La", "La", "As", "As", "La", "La", "Si", "Si", "La", "Si", "La", "Si", "La", "La", "La", "Si", "La", "Si", "La", "Si", "La", "La", "La", "Si"], "cartesian_positions_angstrom": [[-10.384, -6.767, -16.263], [-0.638, -1.029, -16.106], [-4.774, -5.291, -14.974], [-6.945, -7.449, -15.069], [-2.72, -2.904, -14.521], [-10.954, -7.656, -14.066], [-8.746, -5.296, -13.894], [-5.538, -2.25, -13.161], [-1.859, -0.274, -12.449], [-6.24, -5.115, -12.125], [-2.728, -3.222, -12.102], [-9.678, -7.42, -11.892], [-7.141, -1.016, -10.663], [-5.835, -3.08, -10.359], [-3.854, -5.62, -10.252], [-1.355, -2.203, -10.03], [-7.981, -5.981, -9.724], [-1.995, -0.048, -8.858], [-10.182, -7.895, -8.645], [-9.924, -4.018, -8.508], [-5.921, -4.286, -8.312], [-4.029, -0.102, -7.273], [-0.082, 0.035, -7.173], [-7.992, -3.989, -6.95], [-3.899, -3.994, -6.986], [-4.008, -6.039, -5.658], [-8.023, -6.102, -5.72], [-8.026, -1.942, -5.676], [-4.001, -1.966, -5.683], [-6.015, -2.005, -4.253], [-2.005, -2.005, -4.253], [-6.015, -6.015, -4.253], [-10.024, -6.015, -4.253], [-6.015, 0.0, -2.835], [-2.005, 0.0, -2.835], [-6.015, -4.01, -2.835], [-2.005, -4.01, -2.835], [-4.01, -4.01, -1.418], [-8.019, -4.01, -1.418], [0.0, 0.0, -1.418], [-4.01, 0.0, -1.418], [-4.01, -2.005, 0.0], [-8.019, -2.005, 0.0], [-4.01, -6.015, 0.0], [-8.019, -6.015, 0.0], [-10.024, -6.015, 1.418], [-6.015, -6.015, 1.418], [-6.015, -2.005, 1.418], [-2.005, -2.005, 1.418], [-2.005, -4.01, 2.835], [-6.015, -4.01, 2.835], [-6.015, 0.0, 2.835], [-2.005, 0.0, 2.835], [-8.019, -8.019, 4.253], [-4.01, -8.019, 4.253], [-4.01, -4.01, 4.253], [-8.019, -4.01, 4.253], [-8.024, -6.015, 5.688], [-4.006, -6.021, 5.658], [-4.011, -1.999, 5.701], [-8.018, -2.006, 5.703], [-10.051, -6.018, 7.082], [-5.992, -5.995, 7.059], [-2.004, -2.002, 7.111], [-6.015, -1.998, 7.114], [-2.078, -4.037, 8.571], [-5.963, -4.028, 8.557], [-10.055, -7.994, 8.598], [-5.972, -7.972, 8.563], [-8.019, -4.781, 9.68], [-8.004, -7.266, 9.789], [-4.029, -7.406, 10.132], [-4.048, -4.441, 10.167], [-1.987, -1.921, 11.092], [-6.088, -1.84, 11.221], [-7.967, -3.98, 11.976], [-3.984, 0.033, 12.17], [-5.706, -5.824, 12.632], [-10.16, -5.975, 12.318], [-0.275, -0.529, 13.33], [-3.429, -3.728, 14.066], [-8.37, -3.442, 14.761], [-2.978, -0.64, 14.899], [-5.364, -2.947, 15.534], [-6.13, -5.506, 15.761], [-6.979, -0.155, 15.883], [-8.422, -6.238, 16.655], [-3.112, -4.45, 17.064], [-1.295, -1.756, 17.352], [-6.958, -3.818, 18.156], [-4.418, -1.105, 18.172], [-5.868, -6.875, 18.57], [-7.54, -0.882, 18.929], [-9.791, -6.399, 19.6], [-4.371, -4.57, 20.09], [-1.931, -2.525, 20.28], [-7.493, -7.949, 21.103], [-5.813, -2.022, 21.427], [-4.357, -7.541, 21.817], [-6.954, -5.033, 22.402], [-9.225, -7.206, 22.67]]}, "structure_relaxed_in_r2scan": {"lattice_angstrom": [[-8.019, 0.0, 0.0], [-4.01, -8.019, 0.0], [-2.348, -3.346, 39.482]], "species": ["Si", "La", "La", "As", "Si", "As", "La", "La", "La", "As", "As", "Ga", "Ga", "Ga", "La", "Ga", "La", "As", "As", "As", "As", "Ga", "Ga", "Ga", "Ga", "As", "As", "As", "As", "Ga", "Ga", "Ga", "Ga", "As", "As", "As", "As", "Ga", "Ga", "Ga", "Ga", "As", "As", "As", "As", "Ga", "Ga", "Ga", "Ga", "As", "As", "As", "As", "Ga", "Ga", "Ga", "Ga", "As", "As", "As", "As", "Ga", "Ga", "Ga", "Ga", "As", "As", "As", "As", "Ga", "Ga", "Ga", "Ga", "La", "La", "As", "As", "La", "La", "As", "As", "La", "La", "Si", "Si", "La", "Si", "La", "Si", "La", "La", "La", "Si", "La", "Si", "La", "Si", "La", "La", "La", "Si"], "cartesian_positions_angstrom": [[-10.273, -7.012, -16.454], [-0.592, -1.276, -16.398], [-4.685, -5.519, -15.197], [-6.847, -7.704, -15.222], [-2.673, -3.15, -14.823], [-10.787, -8.057, -14.349], [-8.67, -5.508, -14.103], [-5.234, -2.392, -13.021], [-1.454, -0.385, -12.673], [-6.115, -5.31, -12.312], [-2.401, -3.299, -12.37], [-10.038, -7.426, -12.025], [-7.147, -1.117, -10.587], [-5.536, -2.881, -10.178], [-3.791, -5.448, -10.359], [-1.476, -1.98, -9.95], [-7.924, -5.918, -9.974], [-2.071, 0.101, -8.691], [-10.171, -7.785, -8.662], [-9.878, -3.952, -8.532], [-5.945, -4.287, -8.307], [-4.085, -0.026, -7.212], [-0.075, 0.089, -7.17], [-7.98, -3.967, -6.958], [-3.889, -3.996, -7.023], [-3.997, -6.008, -5.636], [-8.043, -6.054, -5.668], [-8.021, -1.911, -5.676], [-4.008, -1.966, -5.688], [-6.015, -2.005, -4.253], [-2.005, -2.005, -4.253], [-6.015, -6.015, -4.253], [-10.024, -6.015, -4.253], [-6.015, 0.0, -2.835], [-2.005, 0.0, -2.835], [-6.015, -4.01, -2.835], [-2.005, -4.01, -2.835], [-4.01, -4.01, -1.418], [-8.019, -4.01, -1.418], [0.0, 0.0, -1.418], [-4.01, 0.0, -1.418], [-4.01, -2.005, 0.0], [-8.019, -2.005, 0.0], [-4.01, -6.015, 0.0], [-8.019, -6.015, 0.0], [-10.024, -6.015, 1.418], [-6.015, -6.015, 1.418], [-6.015, -2.005, 1.418], [-2.005, -2.005, 1.418], [-2.005, -4.01, 2.835], [-6.015, -4.01, 2.835], [-6.015, 0.0, 2.835], [-2.005, 0.0, 2.835], [-8.019, -8.019, 4.253], [-4.01, -8.019, 4.253], [-4.01, -4.01, 4.253], [-8.019, -4.01, 4.253], [-8.01, -6.015, 5.66], [-3.997, -6.022, 5.646], [-3.992, -2.0, 5.689], [-8.012, -2.008, 5.694], [-10.029, -6.022, 7.061], [-5.984, -6.004, 7.051], [-1.993, -2.006, 7.127], [-5.996, -2.011, 7.108], [-2.091, -4.041, 8.55], [-5.939, -4.038, 8.533], [-10.05, -8.008, 8.54], [-5.926, -7.979, 8.568], [-8.005, -4.775, 9.654], [-8.007, -7.264, 9.74], [-3.956, -7.443, 10.082], [-4.06, -4.502, 10.128], [-1.99, -1.928, 11.153], [-6.101, -1.825, 11.486], [-7.988, -4.022, 11.971], [-3.961, 0.11, 12.153], [-5.726, -5.79, 12.797], [-10.258, -5.983, 12.317], [-0.285, -0.542, 13.348], [-3.504, -3.688, 13.982], [-8.386, -3.533, 14.831], [-3.028, -0.673, 14.943], [-5.397, -2.688, 15.669], [-6.316, -5.65, 15.815], [-7.04, -0.204, 15.948], [-8.517, -6.324, 16.72], [-3.224, -4.421, 16.984], [-1.378, -1.774, 17.429], [-7.083, -3.822, 18.147], [-4.496, -1.158, 18.177], [-5.89, -6.859, 18.672], [-7.593, -0.87, 19.05], [-9.812, -6.362, 19.658], [-4.382, -4.461, 20.108], [-1.93, -2.47, 20.394], [-7.55, -7.919, 21.175], [-5.848, -2.021, 21.535], [-4.4, -7.529, 21.941], [-7.058, -5.045, 22.701], [-9.332, -7.218, 22.706]]}}], "notes_on_the_results": {"notes": ["in cells 1 and 2 the two interfaces together are rich in the semiconductor's anions, as the search could choose among a face's endings and add atoms; a real contact with fewer to draw on could have another barrier", "at electron barriers under 0.23 eV the Fermi level is inside r²SCAN's own conduction band, whose electrons may hold the barrier up", "in all of its cells the two crystals have mixed, so the interface isn't abrupt: the barrier there is that of the mixed layer found, and not of the contact's own crystal and face, and the interface energy includes the heat of that reaction, as far as this thin cell and short search let it go", "the search could add or remove atoms at the chemical potentials given, as if from a reservoir, and the interface energy includes what that gained; had the two crystals been their only source, with pure elements left over, the same cells would give −0.99 J/m², or less if those elements reacted in turn", "the calculated gap is 0.2 to 0.4 eV narrower than the measured one"]}, "run_times": ["structure search with the learned potential PET-MAD, 2 runs (101 to 112 atoms): 495 to 580 s each on 16 vCPUs (AMD EPYC).", "r²SCAN relaxation in our DFT code, 2 runs (101 to 112 atoms): 214 to 226 s each on 16 vCPUs (AMD EPYC).", "r²SCAN single point in our DFT code (112 atoms): 825 s on 16 vCPUs (AMD EPYC).", "r²SCAN single point in our DFT code (101 atoms): 138 s on 16 vCPUs (AMD EPYC)."]}